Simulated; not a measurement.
{"formula": "Li3LuBr6", "space_group": "C2/c", "property": "band gap", "method": {"name": "HSE06, without phonons or spin–orbit coupling, but for the values that name the coupling", "program": "dft"}, "notes": ["The change that spin–orbit coupling makes to the gap is from HSE06 made self-consistent with it.", "Coordinates of k are in the reciprocal axes of the conventional cell."], "values": {"band_gap_eV": 5.66, "gap_type": "indirect", "valence_top_at": "Γ", "conduction_bottom_at": "zone-boundary point k = (0.5, 0.5, −0.5)", "least_direct_gap_eV": 5.76, "least_direct_gap_at": "zone-boundary point k = (0, 1, 0)", "band_gap_with_spin_orbit_eV": 5.47, "least_direct_gap_with_spin_orbit_eV": 5.71}, "structure": {"cell": {"a": 6.755, "b": 11.667, "c": 12.876, "beta": 100.05}, "sites": [["Li", "4e", 0, 0.586, 0.25], ["Li", "8f", 0.243, 0.4191, 0.4998], ["Lu", "4c", 0.25, 0.25, 0], ["Br", "8f", 0.1238, 0.2542, 0.6219], ["Br", "8f", 0.1244, 0.4168, 0.1232], ["Br", "8f", 0.1314, 0.0812, 0.1227]], "relaxed_in": "r²SCAN+rVV10", "starting_structure": "a guess, made by putting other elements into another crystal's structure, and relaxing or resizing it with learned potentials"}, "ground_state": {"method": "r²SCAN+rVV10", "program": "dft", "energy_above_hull_meV_per_atom": 3, "band_gap_eV": 4.88, "magnetic_order": "none"}, "notes_on_the_results": {"on_the_method": {"known_error": "In our tests on ten ionic halides to which it gave 4 to 6 eV, HSE06 was 1.1 to 2.6 eV narrower than the measured band gap."}}, "run_times": {"this_property": ["HSE06 single point with band energies (20 atoms, 12 k-points, bands at 4 k-points): 20 s on 16 vCPUs (Intel Xeon).", "r²SCAN+SOC single point with band energies (20 atoms, 12 k-points, with a search for the band edges over many further k-points): 32 s on 16 vCPUs (Intel Xeon).", "HSE06+SOC single point with band energies (20 atoms, 12 k-points, bands at 1 k-point): 29 s on 32 vCPUs (AMD EPYC).", "r²SCAN single point (20 atoms, 24 k-points): 5 s on 4 vCPUs (AMD EPYC).", "r²SCAN single point (20 atoms, 108 k-points): 10 s on 16 vCPUs (Intel Xeon).", "r²SCAN single point with band energies, 2 runs (20 atoms, 24 k-points): 5 s (bands at 18 k-points) and 11 s (bands at 55 k-points) on 16 vCPUs (Intel Xeon).", "Together these used 37 vCPU-minutes."]}}